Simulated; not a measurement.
{"material": "AlN with La on 16.7% of the cation sites, with the dopants confined to every second basal plane, stress-free", "series": ["AlN with 8 La on cation sites, in a cell of 48 formula units, stress-free: the dopants' arrangement changes", "AlN with 8 X on cation sites, in a cell of 48 formula units, with the dopants confined to every second basal plane, stress-free: the element X changes", "AlN with n La on cation sites, in a cell of 48 formula units, with the dopants confined to every second basal plane, stress-free: the number n changes"], "method": "Plane-wave PAW DFT in our DFT code, with static nuclei, in a neutral periodic cell of 48 formula units, Al40La8N48. Structures were searched with the learned potential PET-MAD, which also proposed the steps, and relaxed on r²SCAN+rVV10's forces at the k-point (¼, ¼, ¼). Values in r²SCAN, PBEsol and LDA are each relaxed again in that functional, on its own lattice, and HSE06's are single points on the r²SCAN+rVV10 structures. Energies, gaps and charges are taken on four k-points that include Γ, after a search for lower electronic states, which also tries spin in the main method, and in the others if the gap is narrow. A gap is between the last filled and the first empty level there, a defect's included. The smooth cutoff is centred at 570 eV, or 510 eV in HSE06. The cell's size and c/a are free, and it keeps its hexagonal or cubic shape. Coordinations are Hoppe's effective ones, with their weighted bond lengths. The layered structure is the wurtzite's own cell, relaxed with each column's mean buckling held at zero, so it needn't be a minimum. Rock salt and zinc blende have a quasi-random arrangement of their own. Two cells' levels are lined up by the mean electrostatic potential at their N atoms. There is no vibrational, surface or interface energy.", "known_errors": ["The checks against measurements give mean differences, for r²SCAN+rVV10 unless another method is named. Our marks were set beforehand. A value's is in brackets, and changes between compositions or stresses have to be within 50% of their size, with 80% going the right way.", "The lattice constant a, against AlScN and GaScN films: 0.8% off on 13 values (mark 1%); the changes are 31% off; 9 of 9 go the right way. This met our marks.", "The ratio c/a, against AlScN, AlBN, GaScN and ZnMgO films: 0.9% off on 20 values (mark 1.5%); the changes are 33% off; 12 of 12 go the right way. This met our marks.", "The HSE06 gap, against AlScN, AlBN, AlYN and ZnMgO films: 12% off on 13 values (mark 10%); the changes are 39% off; 7 of 8 go the right way. This missed our marks.", "The dopant's share past which rock salt is lower than wurtzite, against where it first appears in films: 33% off on 4 values (mark 25%). This missed our marks. It's 49% against 35 to 40% in AlScN, 37% against 58% in ZnMgO, and 19% against 30% in AlCrN.", "Other dopants weren't checked, nor the effects of vacancies or strain.", "VASP's r²SCAN+rVV10 differs by 1% on 7 energies (of 339 meV per formula unit on average).", "In undoped crystals, on 33 energies (of 350 meV per formula unit on average), the differences from the RPA are 3% for r²SCAN+rVV10, 5% for r²SCAN, 9% for PBEsol, 6% for LDA and 4% for HSE06.", "A doped cell's stress-free phases are searched twice, the second time harder. So a lower form may remain.", "Another quasi-random arrangement of the dopants changed 36 energies between phases by 5% on average, and 27 meV per formula unit at most."], "energy_over_the_wurtzite_phase_meV_per_formula_unit": {"zinc blende": {"r²SCAN+rVV10": -3.6, "r²SCAN": -2.4, "PBEsol": 1.8, "LDA": 0.3, "HSE06": 1.4, "methods_agree_on_the_sign": "too close to tell"}}, "lowest_of_these": {"r²SCAN+rVV10": "zinc blende", "r²SCAN": "zinc blende", "PBEsol": "wurtzite or zinc blende (within 2 meV)", "LDA": "wurtzite or zinc blende (within 2 meV)", "HSE06": "wurtzite or zinc blende (within 2 meV)"}, "changes": {"from": "AlN with La on 16.7% of the cation sites, stress-free", "the wurtzite phase's own energy, in meV per formula unit": {"r²SCAN+rVV10": 59.5, "r²SCAN": 58.8, "PBEsol": 53.3, "LDA": 54.8, "HSE06": 61.0, "methods_agree_on_the_sign": "yes"}, "the zinc blende phase's energy over the wurtzite phase's, in meV per formula unit": {"r²SCAN+rVV10": -59.5, "r²SCAN": -58.8, "PBEsol": -53.3, "LDA": -54.8, "HSE06": -61.0, "methods_agree_on_the_sign": "yes"}, "the wurtzite phase's gap, in eV": {"r²SCAN+rVV10": -0.41, "r²SCAN": -0.4, "PBEsol": -0.28, "LDA": -0.36, "HSE06": -0.43, "methods_agree_on_the_sign": "yes"}, "the wurtzite phase's last filled and first empty levels, in eV": {"HSE06": [0.19, -0.24]}}, "phases": {"wurtzite": {"search": "PET-MAD relaxed 51 starts, of which 51 kept this phase, and r²SCAN+rVV10 refined 2.", "r²SCAN+rVV10": {"a_A": 3.242, "c_A": 5.227, "c_over_a": 1.612, "mean_u": 0.3805, "least_and_most_buckling_of_a_column_A": [0.17, 0.8], "volume_per_cation_site_A3": 23.79, "by_element": {"Al": {"coordination": 3.9, "bond_A": 1.919, "bader_charge_e": 2.48}, "La": {"coordination": 4.0, "bond_A": 2.307, "bader_charge_e": 1.77}, "N": {"coordination": 3.5, "bond_A": 1.927, "bader_charge_e": -2.36}}}, "r²SCAN": {"a_A": 3.248, "c_A": 5.235}, "PBEsol": {"a_A": 3.247, "c_A": 5.22}, "LDA": {"a_A": 3.221, "c_A": 5.182}, "gap_eV": {"r²SCAN+rVV10": 2.41, "r²SCAN": 2.44, "PBEsol": 1.98, "LDA": 2.0, "HSE06": 3.19}}, "layered hexagonal (held flat)": {"not_found": "In r²SCAN+rVV10 it distorted past our own limit of 0.40 Å rms. It ended 0.54 Å rms from that lattice's sites. That end lies at +312.0 meV per formula unit from the wurtzite phase."}, "rock salt": {"search": "PET-MAD relaxed 27 starts, of which 0 kept this phase, and r²SCAN+rVV10 refined 2.", "not_found": "In r²SCAN+rVV10 it distorted past our own limit of 0.40 Å rms. It ended 0.50 Å rms from that lattice's sites. That end lies at +371.9 meV per formula unit from the wurtzite phase."}, "zinc blende": {"search": "PET-MAD relaxed 51 starts, of which 51 kept this phase, and r²SCAN+rVV10 refined 2.", "r²SCAN+rVV10": {"a_A": 4.556, "volume_per_cation_site_A3": 23.64, "by_element": {"Al": {"coordination": 3.9, "bond_A": 1.914, "bader_charge_e": 2.48}, "La": {"coordination": 4.0, "bond_A": 2.337, "bader_charge_e": 1.78}, "N": {"coordination": 3.5, "bond_A": 1.922, "bader_charge_e": -2.36}}}, "r²SCAN": {"a_A": 4.563}, "PBEsol": {"a_A": 4.56}, "LDA": {"a_A": 4.524}, "gap_eV": {"r²SCAN+rVV10": 2.74, "r²SCAN": 2.77, "PBEsol": 2.21, "LDA": 2.29, "HSE06": 3.54}, "last_filled_and_first_empty_levels'_shifts_from_the_wurtzite_phase_eV": {"HSE06": [-0.27, 0.08]}}}, "r²SCAN+rVV10_structure_of_the_wurtzite_phase": {"cell_A": [[9.726, 0.0, 0.0], [0.0, 11.23, 0.0], [0.0, 0.0, 10.454]], "fractional_positions": {"Al": "0.0040 0.0191 0.9939; 0.1573 0.2581 0.9970; 0.9951 0.1668 0.2454; 0.1541 0.4136 0.2395; 0.9922 0.0117 0.5010; 0.1455 0.2569 0.4933; 0.9992 0.1724 0.7455; 0.1605 0.4176 0.7586; 0.9895 0.4888 0.9974; 0.9916 0.6590 0.2669; 0.1604 0.9235 0.2580; 0.9817 0.4879 0.4962; 0.9910 0.6564 0.7447; 0.1627 0.9257 0.7592; 0.3303 0.1799 0.2642; 0.5099 0.4159 0.2542; 0.5101 0.2578 0.4961; 0.3259 0.1787 0.7443; 0.5003 0.4224 0.7526; 0.3311 0.4983 0.9985; 0.5035 0.7319 0.9954; 0.3438 0.6670 0.2465; 0.5136 0.9092 0.2661; 0.5165 0.7414 0.4999; 0.3365 0.6644 0.7660; 0.5095 0.9049 0.7454; 0.8390 0.2570 0.9911; 0.6682 0.1642 0.2710; 0.8295 0.4146 0.2468; 0.6788 0.9933 0.5019; 0.8317 0.2511 0.4965; 0.6735 0.1704 0.7280; 0.8314 0.4142 0.7465; 0.6655 0.4987 0.9940; 0.6671 0.6634 0.2622; 0.8384 0.9157 0.2727; 0.6769 0.4955 0.4993; 0.8279 0.7439 0.4991; 0.6608 0.6593 0.7402; 0.8442 0.9190 0.7323", "La": "0.1466 0.7467 0.9999; 0.1681 0.7511 0.5005; 0.3494 0.0045 0.9982; 0.5078 0.2553 0.0013; 0.3453 0.0134 0.4979; 0.3283 0.4828 0.4956; 0.6889 0.0065 0.9992; 0.8171 0.7503 0.0003", "N": "0.9944 0.0014 0.1832; 0.1637 0.2469 0.1832; 0.9887 0.1683 0.4317; 0.1230 0.4062 0.4167; 0.0075 0.0093 0.6817; 0.1600 0.2568 0.6803; 0.9988 0.1794 0.9355; 0.1593 0.4198 0.9461; 0.9918 0.5012 0.1822; 0.1638 0.7487 0.2337; 0.9733 0.6453 0.4441; 0.1399 0.9406 0.4298; 0.9980 0.4935 0.6824; 0.1640 0.7517 0.7349; 0.9781 0.6310 0.9166; 0.1525 0.9418 0.9341; 0.3408 0.0033 0.2374; 0.5047 0.2465 0.2251; 0.3263 0.2161 0.4405; 0.5353 0.4094 0.4306; 0.3405 0.0009 0.7271; 0.4983 0.2555 0.6854; 0.3058 0.1928 0.9172; 0.4984 0.4384 0.9326; 0.3331 0.4940 0.1929; 0.5104 0.7497 0.1824; 0.3696 0.6725 0.4194; 0.5362 0.8967 0.4432; 0.3271 0.5006 0.7207; 0.4951 0.7417 0.6822; 0.3460 0.6560 0.9468; 0.5252 0.8790 0.9195; 0.6742 0.0000 0.2285; 0.8270 0.2478 0.1843; 0.6679 0.1611 0.4546; 0.8265 0.4088 0.4325; 0.6700 0.9986 0.6870; 0.8390 0.2537 0.6781; 0.6973 0.1840 0.9019; 0.8271 0.4143 0.9360; 0.6682 0.5014 0.1836; 0.8328 0.7512 0.2292; 0.6714 0.6564 0.4454; 0.8423 0.9138 0.4555; 0.6676 0.4952 0.6842; 0.8299 0.7476 0.6874; 0.6444 0.6449 0.9183; 0.8745 0.9287 0.9071"}}, "run_times": ["one phase's search with PET-MAD, and its r²SCAN+rVV10 relaxations in our DFT code, 2 runs (96 atoms): 172 to 243 s each on 8 vCPUs (Intel Xeon).", "one phase's search with PET-MAD, and its r²SCAN+rVV10 relaxations in our DFT code, 4 runs (96 atoms): 189 to 719 s each on 4 vCPUs (AMD EPYC).", "one route's r²SCAN+rVV10 relaxations and elastic bands in our DFT code, with starts and steps from PET-MAD (96 atoms): 2,717 s on 8 vCPUs (Intel Xeon).", "r²SCAN+rVV10 single points in our DFT code, with a search for lower electronic states and Bader charges (96 atoms): 1,133 s on 8 vCPUs (Intel Xeon).", "the phases, bands and saddle relaxed again in r²SCAN, in our DFT code, with steps from PET-MAD (96 atoms): 945 s on 8 vCPUs (Intel Xeon).", "r²SCAN single points in our DFT code, with a search for lower electronic states (96 atoms): 75 s on 8 vCPUs (Intel Xeon).", "the phases, bands and saddle relaxed again in PBEsol, in our DFT code, with steps from PET-MAD (96 atoms): 2,517 s on 8 vCPUs (Intel Xeon).", "PBEsol single points in our DFT code, with a search for lower electronic states (96 atoms): 57 s on 8 vCPUs (AMD EPYC 9755).", "the phases, bands and saddle relaxed again in LDA, in our DFT code, with steps from PET-MAD (96 atoms): 1,035 s on 8 vCPUs (Intel Xeon).", "LDA single points in our DFT code, with a search for lower electronic states (96 atoms): 140 s on 8 vCPUs (Intel Xeon).", "HSE06 single points in our DFT code, with a search for lower electronic states (96 atoms): 38 s on one H100."]}